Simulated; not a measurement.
{"material": "Ni3C", "space_group": "R-3c (167)", "method": "Plane-wave PAW DFT in our DFT code, on a perfect, fully ordered crystal, which may really be disordered, or stable only at another pressure or temperature. The main method, r²SCAN, relaxed it at 0 K within its space group, and searched its primitive cell for a lower electronic or magnetic state. Its Fermi surface is in r²SCAN, PBEsol, LAK (the meta-GGA of Lebeda, Aschebrock and Kümmel) and HSE06, all from that structure and any moments, with no further search. Spin–orbit coupling is left out unless it's named. The interpolated bands were cut into sheets at a row of energies, for a thermal mean at 295 K, and Chambers's formula was summed over the electrons' semiclassical orbits on them, without magnetic breakdown. Except in any section on phonons, the scattering isn't calculated. Every state is assumed to have either the same mean free path λ or the same relaxation time, whose size then cancels from the weak-field Hall coefficient.", "definitions": "The Hall tensor R is that of E = (R B) × J, and is negative for electrons. Its mean is a third of its trace. The Hall density is 1/|eR|, from that mean, and counts the carriers only for a single round pocket. ρλ is the resistivity times an equal path, and its mean is that of the mean conductivity. The Hall mobility is the size of the mean R over the mean resistivity, so in an anisotropic metal it mixes directions. It's left out where the anisotropy is extreme, or puts it above the mobility for every choice of axes. The ballistic conductance is per area of the named plane. x lies along a, y in the plane of a and b, and z at right angles to both.", "tests": "Our tests, as shares of a Hall tensor's largest component (or of 0.5e-10 m³/C, if that is more), for assumed scattering: in the main method, finer meshes and sheets moved about 4,000 metals' tensors at 0 K by a median 0.3%, about one in 100 by over 10%, and the worst by 56%. Our own sum over the triangles stands in for the orbits where the usual sheets failed, where ρλ differs over tenfold between directions, or where the tensors at 0 and 295 K lie very far apart. In PBEsol, VASP with BoltzTraP2 repeated 131 cells of up to 8 atoms within a median 2.5% for equal paths and 5% for equal times, though a tenth were over about 20% off, and the worst 73%. The finer settings moved the mean transverse magnetoresistance at 100 T nm by a median 0.3% of itself and up to 20%, where it's over 0.001%. HSE06's k-mesh is twice as coarse as the others', and neither it nor the phonons' meshes were tested.", "lab_check": "Our Hall coefficients missed their lab check, which was fixed beforehand for equal paths. In 15 nonmagnetic compounds at room temperature, two of them silicides and none an aluminide, the main method's differed from the measured ones by a median 59%, with one sign wrong, and 5 of 14 elements' signs were wrong too. For equal times the compounds' differed by 57%, with no sign wrong. With the phonons' own scattering they differed by 39%, with no sign wrong, in the 14 that gave a value. Most of the measurements are of films or were read off figures, and three doubtful ones were left out. Other studies of three of our worst misses, which we looked for only afterwards, differ from those used by up to tenfold and lie nearer to ours, so these figures may overstate our errors up to twofold.", "doubts": ["Some of these results are doubtful; see the notes after them."], "with_the_phonons'_scattering": {"method": "The linearised Boltzmann equation was solved at 295 K, at each functional's own 0 K lattice and without spin–orbit coupling, with harmonic phonons and their couplings from density-functional perturbation theory. It leaves out thermal expansion, anharmonicity, defects and all other scattering. The mean free path is ρλ over the resistivity, averaged over three axes.", "by_method": {"r²SCAN": {"Hall_coefficient_1e-10_m3_C": {"field along a": -0.897, "field along c": 1.5, "mean": -0.097}, "resistivity_uohm_cm": {"along a": 33.6, "along c": 21.7, "mean": 28.4}, "mean_free_path_nm": 3.7, "cell_lengths_A": [4.551, 4.551, 12.833]}}, "the_resistivity's_lab_check": "This method missed its lab check. At room temperature the main method differed from the measured phonon-limited resistivities of 10 compounds by a factor of 1.6 on average (7 too low). Studies of one compound can differ by 70%. It differed from 16 less certain values, most of which include defects' resistance, by a factor of 1.9 on average (15 too low)."}, "Hall_coefficient_at_295_K_for_assumed_scattering_1e-10_m3_C": {"r²SCAN": {"equal_mean_free_paths": {"field along a": -1.19, "field along c": 1.42, "mean": -0.319}, "equal_relaxation_times": {"field along a": -1.04, "field along c": 1.72, "mean": -0.12}}, "PBEsol": {"equal_mean_free_paths": {"field along a": -1.39, "field along c": 1.36, "mean": -0.47}, "equal_relaxation_times": {"field along a": -1.2, "field along c": 1.54, "mean": -0.282}}, "LAK": {"equal_mean_free_paths": {"field along a": -1.06, "field along c": 1.25, "mean": -0.293}, "equal_relaxation_times": {"field along a": -0.851, "field along c": 1.83, "mean": 0.042}}, "HSE06": {"equal_mean_free_paths": {"field along a": -0.546, "field along c": -0.623, "mean": -0.572}, "equal_relaxation_times": {"field along a": 0.724, "field along c": 1.84, "mean": 1.09}}}, "its_mean_for_equal_paths": {"sign": "All 4 methods with a value have it negative, though they share that assumption.", "range_across_methods_1e-10_m3_C": 0.279, "as_percent_of_their_mean_size": 67.0, "equal_times_give_the_opposite_sign_in": ["HSE06"]}, "from_that_mean": {"r²SCAN": {"sign": "as of electrons", "Hall_density_1e22_per_cm3": 19.5, "Hall_density_per_atom": 1.87, "Hall_mobility_for_each_nm_of_path_cm2_V_s": 0.3}, "PBEsol": {"sign": "as of electrons", "Hall_density_1e22_per_cm3": 13.3, "Hall_density_per_atom": 1.27, "Hall_mobility_for_each_nm_of_path_cm2_V_s": 0.45}, "LAK": {"sign": "as of electrons", "Hall_density_1e22_per_cm3": 21.3, "Hall_density_per_atom": 2.04, "Hall_mobility_for_each_nm_of_path_cm2_V_s": 0.269}}, "by_band_in_r²SCAN_for_equal_paths": {"about": "The bands near the Fermi level, upwards in energy, but for those with next to no part. Two that a screw axis sticks together on a face of the zone count as one.", "bands": [{"percent_of_the_conductivity": 13.5, "part_of_the_mean_Hall_coefficient_1e-10_m3_C": 0.653}, {"percent_of_the_conductivity": 22.5, "part_of_the_mean_Hall_coefficient_1e-10_m3_C": 1.31}, {"percent_of_the_conductivity": 64.0, "part_of_the_mean_Hall_coefficient_1e-10_m3_C": -2.29}]}, "magnetoresistance": {"about": "The rise of the resistivity in a field, in % and to no finer than 0.001, for equal paths. It depends only on the field times the path. A mean is over fields and currents along x, y and z. These values have no lab check.", "transverse_mean": {"r²SCAN": {"100 T nm": 1.2, "1000 T nm": 29.0}, "PBEsol": {"100 T nm": 1.1, "1000 T nm": 27.0}, "LAK": {"100 T nm": 1.3, "1000 T nm": 31.0}, "HSE06": {"100 T nm": 1.8, "1000 T nm": 44.0}}, "longitudinal_mean": {"r²SCAN": {"100 T nm": 0.59, "1000 T nm": 12.0}, "PBEsol": {"100 T nm": 0.54, "1000 T nm": 11.0}, "LAK": {"100 T nm": 0.64, "1000 T nm": 13.0}, "HSE06": {"100 T nm": 0.86, "1000 T nm": 16.0}}, "in_r²SCAN_at_100_T_nm": {"field along x": {"current along x": 0.75, "current along y": 1.5, "current along z": 0.94}, "field along y": {"current along x": 1.5, "current along y": 0.73, "current along z": 0.95}, "field along z": {"current along x": 1.1, "current along y": 1.1, "current along z": 0.28}}}, "Fermi_surface": {"r²SCAN": {"rho_lambda_1e-16_ohm_m2": {"along a": 11.7, "along c": 9.01, "mean": 10.6}, "mean_speed_1e5_m_s": 3.01, "ballistic_conductance_1e15_S_m2": {"(0001)": 0.755, "(10-10)": 0.653, "(11-20)": 0.65, "(10-11)": 0.685}}, "PBEsol": {"rho_lambda_1e-16_ohm_m2": {"along a": 11.3, "along c": 9.05, "mean": 10.4}, "mean_speed_1e5_m_s": 2.91, "ballistic_conductance_1e15_S_m2": {"(0001)": 0.749, "(10-10)": 0.67, "(11-20)": 0.667, "(10-11)": 0.702}}, "LAK": {"rho_lambda_1e-16_ohm_m2": {"along a": 12.2, "along c": 8.96, "mean": 10.9}, "mean_speed_1e5_m_s": 2.95, "ballistic_conductance_1e15_S_m2": {"(0001)": 0.757, "(10-10)": 0.632, "(11-20)": 0.628, "(10-11)": 0.664}}, "HSE06": {"rho_lambda_1e-16_ohm_m2": {"along a": 15.2, "along c": 9.53, "mean": 12.7}, "mean_speed_1e5_m_s": 4.29, "ballistic_conductance_1e15_S_m2": {"(0001)": 0.703, "(10-10)": 0.53, "(11-20)": 0.527, "(10-11)": 0.55}}}, "at_0_K": {"Hall_coefficient_1e-10_m3_C": {"r²SCAN": {"equal_mean_free_paths": {"field along a": -1.66, "field along c": 1.66, "mean": -0.552}, "equal_relaxation_times": {"field along a": -1.76, "field along c": 1.68, "mean": -0.61}}}, "largest_change_of_a_component_with_finer_meshes_and_sheets_in_r²SCAN": {"equal_mean_free_paths": {"1e-10_m3_C": 0.004, "percent_of_the_largest_component": 0.2}, "equal_relaxation_times": {"1e-10_m3_C": 0.003, "percent_of_the_largest_component": 0.2}}}, "copper_calculated_likewise": {"Hall_coefficient_at_295_K_1e-10_m3_C": {"with_the_phonons'_scattering": {"r²SCAN": -0.399, "PBEsol": -0.389, "RPBE": -0.477}, "equal_mean_free_paths": {"r²SCAN": -0.357, "PBEsol": -0.358, "LAK": -0.35, "HSE06": -0.375}, "equal_relaxation_times": {"r²SCAN": -0.452, "PBEsol": -0.453, "LAK": -0.444, "HSE06": -0.472}}, "transverse_magnetoresistance_at_100_T_nm_percent": {"r²SCAN": 0.027, "PBEsol": 0.027, "LAK": 0.027, "HSE06": 0.028}}, "structure_in_r²SCAN": {"conventional_cell": {"lengths_A": [4.5507, 4.5507, 12.8326], "angles_deg": [90.0, 90.0, 120.0]}, "primitive_vectors_A": [[2.2754, 1.3137, 4.2775], [-2.2754, 1.3137, 4.2775], [0.0, -2.6274, 4.2775]], "fractional_sites": [["Ni", 0.5775, 0.9225, 0.25], ["Ni", 0.25, 0.5775, 0.9225], ["Ni", 0.9225, 0.25, 0.5775], ["Ni", 0.4225, 0.0775, 0.75], ["Ni", 0.75, 0.4225, 0.0775], ["Ni", 0.0775, 0.75, 0.4225], ["C", 0.0, 0.0, 0.0], ["C", 0.5, 0.5, 0.5]]}, "notes_on_the_results": {"doubts": ["In HSE06 the program warned of a possible lower state, with a gap or unpaired spins, though true metals can get that warning too. None was searched for.", "In r²SCAN its bands' parts of the mean Hall coefficient for equal paths nearly cancel, so unequal scattering could change even its sign."]}, "run_times": ["r²SCAN relaxation of the crystal, with a search for lower electronic states, in our DFT code (8 atoms): 361 s on 32 vCPUs (Intel Xeon).", "r²SCAN Fermi sheets at 295 K, with their orbits in a magnetic field, in our DFT code (8 atoms): 319 s on 16 vCPUs (AMD EPYC).", "r²SCAN Fermi sheets at 0 K, with their orbits in a magnetic field, in our DFT code, 2 runs (8 atoms): 58 to 119 s each on 16 vCPUs (AMD EPYC 9755, Intel Xeon).", "PBEsol Fermi sheets at 295 K, with their orbits in a magnetic field, in our DFT code (8 atoms): 186 s on 16 vCPUs (AMD EPYC).", "LAK Fermi sheets at 295 K, with their orbits in a magnetic field, in our DFT code (8 atoms): 123 s on 16 vCPUs (AMD EPYC 9R45).", "HSE06 Fermi sheets at 295 K, with their orbits in a magnetic field, in our DFT code (8 atoms): 292 s on 16 vCPUs (AMD EPYC 9755).", "r²SCAN phonons and their Hall coefficient, in our DFT code (8 atoms): 4,995 s on 32 vCPUs (AMD EPYC 9755)."]}